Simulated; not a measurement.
{"formula": "Li3Pb2Br7", "space_group": "Cmc2_1", "property": "relaxed structure and formation energy", "method": {"name": "r²SCAN+rVV10", "program": "dft"}, "notes": ["DFT took every step of the relaxation. No distortion of lower symmetry was looked for, except any that an order of spins or orbitals brings, so the crystal may be unstable against one.", "The values with spin–orbit coupling rest on a further run, with no atom moved. All the others leave it out. In our tests on four compounds of Pb, formation energies lay 0.12 eV per atom below measured enthalpies on average without the coupling, and 0.03 below with it.", "The hull is built from a list of measured and predicted phases of these elements, in the same method. Most of those were relaxed by a learned potential and then loosely by DFT, which in a few left the potential's cell as it was.", "Without spin–orbit coupling, which lowers free atoms of Tl, Pb, Bi and Po, the cohesive energy is too high.", "A label such as Li1 counts that element's sites, in the structure's order.", "The formation energy is relative to bcc Li, fcc Pb and solid Br₂.", "Our list of phases has no other structure of this formula, so none was compared.", "Without spin–orbit coupling, the gap in r²SCAN+rVV10 of a halide of Tl or Pb is typically about 10% too narrow.", "With spin–orbit coupling a gap in r²SCAN+rVV10 is usually too narrow, so it needn't be nearer the real one than the gap without."], "caution": "Some of these results are doubtful; see the notes after them.", "structure": {"cell": {"a": 25.348, "b": 7.226, "c": 7.431}, "sites": [["Li", "4a", 0, 0.2261, 0], ["Li", "8b", 0.2068, 0.2951, 0.0249], ["Pb", "8b", 0.1007, 0.2205, 0.4614], ["Br", "4a", 0, 0.0642, 0.7016], ["Br", "8b", 0.0795, 0.3959, 0.0976], ["Br", "8b", 0.1574, 0.0922, 0.7808], ["Br", "8b", 0.2064, 0.377, 0.385]], "relaxed_in": "r²SCAN+rVV10", "before_relaxation": {"source": "a calculated one from the Alexandria database", "space_group": "Cmc2_1", "cell": {"a": 26.671, "b": 7.441, "c": 7.376}, "sites": [["Li", "4a", 0, 0.2199, 0], ["Li", "8b", 0.2128, 0.3045, 0.0294], ["Pb", "8b", 0.105, 0.2386, 0.4998], ["Br", "4a", 0, 0.0954, 0.6622], ["Br", "8b", 0.0724, 0.3992, 0.1416], ["Br", "8b", 0.1517, 0.1058, 0.8422], ["Br", "8b", 0.2088, 0.3733, 0.3908]]}}, "values": {"formation_energy_eV_per_atom": -1.341, "energy_above_hull_meV_per_atom": 54, "cohesive_energy_eV_per_atom": 3.13, "band_gap_eV": 3.47, "gap_is_direct": false, "least_direct_gap_eV": 3.56, "density_g_per_cm3": 4.85, "volume_Å3_per_atom": 28.36, "magnetic_order": "none", "formation_energy_with_spin_orbit_eV_per_atom": -1.293, "band_gap_with_spin_orbit_eV": 2.74, "least_direct_gap_with_spin_orbit_eV": 2.74, "dimensions_of_bonding": 3, "is_polar": true, "nearest_neighbours_Å": {"Li–Br": 2.47, "Pb–Br": 2.93}, "neighbours": {"Li1": "4 Br (2 at 2.47, 1 at 2.51 and 1 at 2.58 Å) [LiBr₄, with angles of 98, 104, 109 and 119°]", "Li2": "5 Br (4 at 2.59 to 2.74 and 1 at 3.35 Å) [1 more Br at 3.61 Å]", "Pb": "6 Br at 2.93 to 3.31 Å [1 more Br at 3.80 Å]", "Br1": "2 Li at 2.51 and 2.58 Å (153° apart) and 2 Pb at 3.31 Å", "Br2": "2 Li at 2.47 and 3.35 Å and 2 Pb at 3.00 and 3.03 Å", "Br3": "1 Li at 2.65 Å and 2 Pb at 2.93 and 3.00 Å", "Br4": "3 Li (1 at 2.59, 1 at 2.73 and 1 at 2.74 Å) and 1 Pb at 2.96 Å"}, "lowest_mixture_of_other_formulas": [{"formula": "LiBr", "space_group": "Fm-3m", "share_of_atoms": 0.5, "formation_energy_eV_per_atom": -1.736, "structure_is_from": "the Materials Project"}, {"formula": "PbBr2", "space_group": "Pnma", "share_of_atoms": 0.5, "formation_energy_eV_per_atom": -1.055, "structure_is_from": "the Materials Project"}], "energy_above_that_mixture_meV_per_atom": 54}, "notes_on_the_results": {"notes": ["The crystal's relaxation moved far from the starting structure.", "Through its 4 Br, Li1 shares corners with 4 Li (Li–Br–Li 129 to 153°) and 8 Pb. Through its 5 Br, Li2 shares edges with 2 Pb, and corners with 7 Li (Li–Br–Li 105 to 129°) and 3 Pb. Through its 6 Br, Pb shares edges with 2 Li, and corners with 7 Li and 5 Pb (Pb–Br–Pb 101 to 131°).", "Started from a learned potential's guess instead, DFT ends with 24 of the 24 atoms over 0.15 Å from the places that are given, by up to 0.41 Å for Li, in a cell that is strained by up to 2%. That is 26 meV lower for all 24 atoms together, though on another k-mesh.", "No moments survive from a start with parallel spins.", "The band gap is indirect, from Γ to a point near k = (0.95, 0.45, 0). The least direct gap lies at a point near k = (1, 0.43, 0). Here k is in the reciprocal axes of the conventional cell."], "on_the_method": {"known_error": "On compounds with a large volume per atom in our tests, it missed measured formation enthalpies by 0.06 eV per atom and volumes by 1.7% on average. Its competing phases and elements may have used any of our builds. Put on one zero, their energies agreed within 0.13 meV per atom in nine of ten, but about one magnetic run in fifty ended in another state."}}, "run_times": {"relaxation_and_ground_state": ["The learned potential PET-MAD, first guess at the structure, which DFT may not use (24 atoms): 26 s on 4 vCPUs (Intel Xeon).", "r²SCAN+rVV10 single point, 4 runs (24 atoms): from 14 s (15 k-points, spin-polarised) to 32 s (75 k-points) on 16 vCPUs (Intel Xeon), summing to 79 s.", "r²SCAN+rVV10 single point (24 atoms, 15 k-points): 23 s on 4 vCPUs (Intel Xeon).", "r²SCAN+rVV10 relaxation, 3 runs (24 atoms, 15 k-points): from 17 s (6 steps) to 41 s (17 steps) on 16 vCPUs (Intel Xeon), summing to 76 s.", "r²SCAN+rVV10 single point with band energies, 4 runs (24 atoms, 15 k-points): from 11 s (bands at 11 k-points) to 20 s (bands at 34 k-points) on 16 vCPUs (Intel Xeon), summing to 58 s.", "r²SCAN+rVV10+SOC single point with band energies, 2 runs (24 atoms, 15 k-points): 48 s (bands at 12 k-points) and 54 s (with a search for the band edges over many further k-points) on 16 vCPUs (Intel Xeon).", "Together these used 87 vCPU-minutes."]}}